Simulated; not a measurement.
{"formula": "Sr", "space_group": "Fm-3m", "property": "relaxed structure and ground state", "method": {"name": "RPBE", "program": "dft", "in_general": "The crystal is relaxed with density functional theory in a plane-wave PAW code, using RPBE, a GGA functional, with spin. DFT starts from a learned potential's guess (PET-MAD or PET-OMat) where that lies near the starting structure, and from the starting structure too where the guess goes far. A few collinear magnetic orders are tried wherever a moment survives, and the relaxation keeps the starting symmetry unless such an order lowers it. All this is at 0 K, for perfectly ordered crystals, without zero-point energy, spin–orbit coupling, a Hubbard U or long-range dispersion forces."}, "caution": "Some of these results are doubtful; see the notes after them.", "values": {"volume_Å3_per_atom": 58.33, "density_g_per_cm3": 2.49, "formation_energy_eV_per_atom": 0.0, "band_gap_eV": 0.0, "magnetic_order": "ferromagnetic", "net_spin_moment_μB_per_formula_unit": 0.08, "largest_atomic_spin_moment_μB": 0.04}, "structure": {"cell": {"a": 6.156}, "sites": [["Sr", "4a", 0, 0, 0]], "relaxed_in": "RPBE", "starting_structure": "a measured one from the Crystallography Open Database", "before_relaxation": {"space_group": "Fm-3m", "cell": {"a": 6.085}, "sites": [["Sr", "4a", 0, 0, 0]]}}, "measured": ["Measured at an unlisted temperature: a = 6.085 Å (Wyckoff, Crystal Structures, volume 1, 1963; COD 9008484). The relaxed volume is 3.5% larger."], "notes_on_the_results": {"notes": ["Relaxed Sr: space group Fm-3m, 1 atom in the primitive cell, 58.33 Å³ per atom, 2.49 g/cm³", "Neighbours: Sr has 12 Sr at 4.35 Å [cuboctahedron].", "Formation energy: 0.000 eV per atom, from fcc Sr (space group Fm-3m, ferromagnetic in RPBE, unlike the real metal).", "Magnetism: undecided, since the lowest states are too close to rank with confidence. The results here are for one of them, which is ferromagnetic, with a net moment of 0.08 μB per formula unit (μ₀M = 0.017 T). The moments within atomic spheres, whose radii are about 0.4 of each atom's shortest bond and so grow with it, are Sr 0.04 μB. DFT often gives a metal weak moments that the real one lacks, so these may not be real.", "This is the lowest state found from two collinear starts. On the structure relaxed from parallel spins, rougher runs with fewer k-points give the states these energies in meV per Sr: parallel, 0; no moments, +5.1. With the full k-points, and relaxed only where that promised a gain, the best other state lies 0.6 meV per Sr higher.", "Band gap (RPBE): none, so it is a metal. The density of states at the Fermi level, averaged over about 0.1 eV, is 1.43 per eV per atom. Its spin polarisation is 10%, in favour of the majority spin."]}, "run_times": {"this_calculation": ["RPBE single point, 3 runs (1 atom): from 1 s (6×6×6 k-mesh, spin-polarised) to 1 s (1,024 k-points, spin-polarised, light settings) on 4 vCPUs (AMD EPYC), summing to 3 s.", "RPBE relaxation, 4 runs (1 atom): from 2 s (15×15×15 k-mesh, 2 steps) to 10 s (12×12×12 k-mesh, spin-polarised, 5 steps) on 4 vCPUs (AMD EPYC), summing to 24 s.", "RPBE single point with band energies (1 atom, 15×15×15 k-mesh, bands at 132 k-points, spin-polarised): 11 s on 4 vCPUs (Intel Xeon).", "Together these used 2.5 vCPU-minutes."]}}